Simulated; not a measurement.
{"formula": "Zr3Rh4Si4", "space_group": "Immm", "property": "electric field gradients and quadrupole couplings", "method": {"name": "r²SCAN", "program": "dft", "known_error": "In our tests on 74 crystals, 83 quadrupole couplings of various elements lay typically 10% from the measured ones, and within 25% four times in five, though small ones can be far off."}, "notes": ["The gradients are for atoms at rest. Vzz is the tensor's principal value of largest size. A coupling is the size of eQVzz/h, for the isotope's tabulated quadrupole moment Q (Stone, IAEA, INDC(NDS)-0833, 2021). A site's number counts its element's sites in the structure's order."], "caution": "Some of these results are doubtful; see the notes after them.", "values": {"sites": {"Zr1": {"Vzz_1e21_V_per_m2": -4.2, "asymmetry": 0.49, "Vzz_axis": "along c (towards a neighbouring Si)", "isotope": "91Zr", "quadrupole_coupling_size_MHz": 17.9, "highest_NQR_line_MHz": 5.15}, "Zr2": {"Vzz_1e21_V_per_m2": 2.62, "asymmetry": 0.98, "isotope": "91Zr", "quadrupole_coupling_size_MHz": 11.2, "highest_NQR_line_MHz": 2.96}, "Rh": {"Vzz_1e21_V_per_m2": -4.53, "asymmetry": 0.61}, "Si1": {"Vzz_1e21_V_per_m2": 3.2, "asymmetry": 0.77}, "Si2": {"Vzz_1e21_V_per_m2": -1.37, "asymmetry": 0.97}}}, "structure": {"cell": {"a": 3.865, "b": 6.825, "c": 13.029}, "sites": [["Zr", "2a", 0, 0, 0], ["Zr", "4j", 0.5, 0, 0.3772], ["Rh", "8l", 0, 0.2975, 0.3267], ["Si", "4h", 0, 0.1907, 0.5], ["Si", "4i", 0, 0, 0.2176]], "relaxed_in": "r²SCAN", "starting_structure": "a calculated one from the Alexandria database"}, "ground_state": {"method": "r²SCAN", "program": "dft", "energy_above_hull_meV_per_atom": 14, "magnetic_order": "none"}, "notes_on_the_results": {"notes": ["At Rh, Si1 and Si2, a coarser mesh of k-points may change the gradient by up to a quarter, or by 0.04 × 10²¹ V/m² where it is small.", "Where the asymmetry is near 1, Vzz's sign and axis say little."]}, "run_times": {"this_property": ["r²SCAN single point with electric field gradients (11 atoms, 1,080 k-points): 13 s on 16 vCPUs (AMD EPYC).", "r²SCAN single point with electric field gradients (11 atoms, 540 k-points): 21 s on 4 vCPUs (AMD EPYC).", "Together these used 4.9 vCPU-minutes."]}}